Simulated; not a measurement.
{"material": "AlN with In on 25% of the cation sites, stress-free", "series": ["AlN with 12 X on cation sites, in a cell of 48 formula units, stress-free: the element X changes", "AlN with n In on cation sites, in a cell of 48 formula units, stress-free: the number n changes", "AlN with 12 In on cation sites, in a cell of 48 formula units, stress-free: the dopants' arrangement changes"], "method": "Plane-wave PAW DFT in our DFT code, with static nuclei, in a neutral periodic cell of 48 formula units, Al36In12N48. Structures were searched with the learned potential PET-MAD, which also proposed the steps, and relaxed on r²SCAN+rVV10's forces at the k-point (¼, ¼, ¼). Values in r²SCAN, PBEsol and LDA are each relaxed again in that functional, on its own lattice, and HSE06's are single points on the r²SCAN+rVV10 structures. Energies, gaps and charges are taken on four k-points that include Γ, after a search for lower electronic states, which also tries spin in the main method, and in the others if the gap is narrow. A gap is between the last filled and the first empty level there, a defect's included. The smooth cutoff is centred at 570 eV, or 510 eV in HSE06. The cell's size and c/a are free, and it keeps its hexagonal shape. The cations are in one fixed quasi-random arrangement. Coordinations are Hoppe's effective ones, with their weighted bond lengths. The dopants' and vacancies' sites aren't searched again in the reversed state, so it can differ in energy. Uniform reversal is a climbing elastic band on which the columns of atoms along c are held in step. The atoms are otherwise free. A barrier is its top over the starting state. That top wasn't tested for a second unstable direction, so a lower way may lie beside it. The polarisation is half the charge that a reversal moves along c, by Berry phases. Those phases, and the images' and the reversed state's energies, are at (¼, ¼, ¼). The steepest slope is the field along c at which the band's own path would run downhill throughout. Nothing is relaxed in a field, so it only estimates the intrinsic coercive field. Real films switch by nuclei and moving walls, at lower fields. The free path holds no atoms, and its barrier depends on the cell's size. It was searched with PET-MAD, on which its way between the saddles rests. The other methods have only the saddle that is highest in the main one.", "known_errors": ["The checks against measurements give mean differences, for r²SCAN+rVV10 unless another method is named. Our marks were set beforehand. A value's is in brackets, and changes between compositions or stresses have to be within 50% of their size, with 80% going the right way.", "The polarisation, against the remanent one of AlScN, AlBN, AlYN, AlGdN, GaScN and ZnMgO films: 7% off on 15 values (mark 10%); the changes are 37% off; 6 of 6 go the right way. This met our marks.", "The steepest slope of a uniform reversal's energy against its polarisation, in stress-free cells, against alloy films' coercive fields: 4.0 times as large on 9 values (mark 50%). This missed our marks. In clamped AlScN it's 6 times. Films switch by nuclei and moving walls.", "That slope's relative changes, against those of coercive fields: the changes are 39% off; 12 of 14 go the right way. This met our marks.", "Barriers have no measured values. Other dopants weren't checked, nor the effects of vacancies.", "VASP's r²SCAN+rVV10 differs by 1% on 6 barriers (of 228 meV per formula unit on average).", "In undoped crystals, on 24 barriers (of 409 meV per formula unit on average), the differences from the RPA are 3% for r²SCAN+rVV10, 4% for r²SCAN, 8% for PBEsol, 4% for LDA and 2% for HSE06.", "The free path is searched twice, the second time harder, and the lower sound one is kept. ", "Our DFT code warns that the Berry phases' mesh is coarse, but 2×2×4 k-points changed 7 polarisations by 0.2% at most.", "Another quasi-random arrangement of the dopants changed 12 uniform barriers by 4% on average, and 19 meV per formula unit at most."], "starting_state": {"r²SCAN+rVV10": {"a_A": 3.207, "c_A": 5.16, "c_over_a": 1.609, "mean_u": 0.3805, "least_and_most_buckling_of_a_column_A": [0.42, 0.72], "volume_per_cation_site_A3": 22.98, "by_element": {"Al": {"coordination": 4.0, "bond_A": 1.904, "bader_charge_e": 2.5}, "In": {"coordination": 4.0, "bond_A": 2.124, "bader_charge_e": 1.55}, "N": {"coordination": 3.7, "bond_A": 1.933, "bader_charge_e": -2.26}}}, "gap_eV": {"r²SCAN+rVV10": 2.92, "HSE06": 3.7}}, "uniform_reversal": {"by the layered hexagonal structure": {"motion": "Each buckled layer flattens, and buckles the other way.", "barrier_meV_per_formula_unit": {"r²SCAN+rVV10": 331.3, "r²SCAN": 340.5, "PBEsol": 300.3, "LDA": 306.1, "HSE06": 333.4}, "polarisation_uC_per_cm2": {"r²SCAN+rVV10": 127.7, "r²SCAN": 127.3, "PBEsol": 127.4, "LDA": 129.6}, "steepest_slope_as_a_field_there_and_back_MV_per_cm": {"r²SCAN+rVV10": [36.7, 36.3], "r²SCAN": [37.7, 36.9], "PBEsol": [33.5, 33.2], "LDA": [34.4, 34.1]}, "reversed_state's_energy_meV_per_formula_unit": {"r²SCAN+rVV10": 1.3, "r²SCAN": 1.3, "PBEsol": 1.0, "LDA": 1.1}, "r²SCAN+rVV10": {"anions'_mean_travel_against_the_cations_A": 1.233, "effective_charge_of_an_anion_over_that_travel_e": -2.97, "images": {"charge_switched_uC_per_cm2": [0.0, 7.5, 17.8, 32.5, 54.4, 85.7, 127.2, 169.3, 200.7, 222.5, 237.5, 247.9, 255.4], "energy_meV_per_formula_unit": [0.0, 20.4, 72.9, 147.6, 233.4, 305.0, 331.7, 304.5, 233.5, 148.9, 74.0, 21.6, 1.3], "largest_force_left_eV_per_A": 0.03}}, "top": {"r²SCAN+rVV10": {"a_A": 3.39, "c_A": 4.412, "c_over_a": 1.301, "mean_u": 0.4996, "least_and_most_buckling_of_a_column_A": [0.0, 0.01], "volume_per_cation_site_A3": 21.95, "by_element": {"Al": {"coordination": 4.2, "bond_A": 1.951, "bader_charge_e": 2.51}, "In": {"coordination": 4.7, "bond_A": 2.157, "bader_charge_e": 1.64}, "N": {"coordination": 4.1, "bond_A": 1.986, "bader_charge_e": -2.3}}}, "gap_eV": {"r²SCAN+rVV10": 2.26, "HSE06": 3.02}}}}, "lowest_free_path_found": {"search": "PET-MAD relaxed 10 paths, towards 1 reversed state. The one that was kept, by its r²SCAN+rVV10 top, began as the route by the layered hexagonal structure, taken by single columns. It has 21 high summits in PET-MAD, of which r²SCAN+rVV10 refined 2.", "barrier_meV_per_formula_unit": {"r²SCAN+rVV10": 97.2, "r²SCAN": 93.6, "PBEsol": 93.7, "LDA": 98.5, "HSE06": 93.7}, "r²SCAN+rVV10": {"barrier_eV_per_cell": 4.67, "barrier_over_the_lowest_uniform_one": 0.29, "columns_at_the_top": {"under a fifth of the way": 7, "on their way": 1, "over four fifths of the way": 16}}, "top": {"r²SCAN+rVV10": {"a_A": 3.223, "c_A": 5.202, "c_over_a": 1.614, "mean_u": 0.5492, "least_and_most_buckling_of_a_column_A": [-0.71, 0.74], "volume_per_cation_site_A3": 23.39, "by_element": {"Al": {"coordination": 3.9, "bond_A": 1.897, "bader_charge_e": 2.5}, "In": {"coordination": 3.9, "bond_A": 2.127, "bader_charge_e": 1.56}, "N": {"coordination": 3.6, "bond_A": 1.927, "bader_charge_e": -2.26}}}, "gap_eV": {"r²SCAN+rVV10": 2.62, "HSE06": 3.38}}}, "changes": {"from": "AlN, stress-free", "the barrier to uniform reversal by the layered hexagonal structure, in meV per formula unit": {"r²SCAN+rVV10": 105.1, "r²SCAN": 105.7, "PBEsol": 105.8, "LDA": 112.0, "HSE06": 109.8, "methods_agree_on_the_sign": "yes"}, "the barrier on the lowest free path found, in meV per formula unit": {"r²SCAN+rVV10": 2.2, "r²SCAN": 2.2, "PBEsol": 1.2, "LDA": 2.5, "HSE06": 1.7, "methods_agree_on_the_sign": "too close to tell"}, "the polarisation that reverses by the layered hexagonal structure, in μC/cm²": {"r²SCAN+rVV10": -7.3, "r²SCAN": -7.4, "PBEsol": -6.4, "LDA": -6.4, "methods_agree_on_the_sign": "yes"}}, "r²SCAN+rVV10_structure_at_the_top_by_the_layered_hexagonal_structure": {"cell_A": [[10.17, 0.0, 0.0], [0.0, 11.743, 0.0], [0.0, 0.0, 8.824]], "fractional_positions": {"Al": "0.9951 0.0049 0.9700; 0.1525 0.2534 0.9791; 0.9970 0.1635 0.2250; 0.1601 0.4142 0.2150; 0.9948 0.0036 0.4711; 0.1554 0.2529 0.4626; 0.9946 0.1663 0.7158; 0.1535 0.4133 0.7264; 0.9968 0.4992 0.9629; 0.9975 0.6678 0.2301; 0.1559 0.9207 0.2274; 0.9969 0.5002 0.4774; 0.1552 0.7539 0.4714; 0.9919 0.6646 0.7108; 0.1541 0.9179 0.7147; 0.3277 0.1740 0.2245; 0.5032 0.4128 0.2205; 0.5068 0.2487 0.4630; 0.3303 0.4935 0.9729; 0.5083 0.7467 0.9634; 0.5045 0.9206 0.2292; 0.5082 0.7524 0.4769; 0.5089 0.9141 0.7117; 0.8386 0.2499 0.9642; 0.6720 0.1626 0.2338; 0.6742 0.9983 0.4713; 0.8358 0.2485 0.4752; 0.6762 0.1619 0.7053; 0.8377 0.4150 0.7183; 0.6734 0.5041 0.9644; 0.8366 0.7499 0.9623; 0.8399 0.9179 0.2307; 0.6749 0.5013 0.4739; 0.8363 0.7519 0.4774; 0.6760 0.6698 0.7170; 0.8387 0.9164 0.7099", "In": "0.1561 0.7486 0.9711; 0.3318 0.9992 0.9725; 0.5060 0.2517 0.9731; 0.3322 0.0007 0.4695; 0.3245 0.1696 0.7189; 0.5074 0.4170 0.7189; 0.3313 0.6665 0.2215; 0.3287 0.4938 0.4696; 0.3301 0.6702 0.7203; 0.6765 0.9959 0.9699; 0.8394 0.4122 0.2201; 0.6733 0.6711 0.2206", "N": "0.9966 0.0043 0.2249; 0.1547 0.2508 0.2194; 0.9987 0.1655 0.4713; 0.1466 0.4103 0.4682; 0.9965 0.0049 0.7158; 0.1452 0.2556 0.7224; 0.9955 0.1664 0.9693; 0.1577 0.4163 0.9730; 0.0127 0.5100 0.2206; 0.1492 0.7585 0.2342; 0.9957 0.6626 0.4757; 0.1470 0.9148 0.4685; 0.9986 0.5011 0.7191; 0.1444 0.7577 0.7077; 0.9812 0.6557 0.9648; 0.1483 0.9246 0.9728; 0.3328 0.0012 0.2241; 0.5058 0.2455 0.2331; 0.3276 0.1875 0.4546; 0.5183 0.4129 0.4594; 0.3307 0.9826 0.7178; 0.5151 0.2372 0.7018; 0.3166 0.1803 0.9881; 0.5051 0.4321 0.9786; 0.3308 0.4797 0.2086; 0.5019 0.7650 0.2248; 0.3323 0.6821 0.4720; 0.5172 0.9129 0.4758; 0.3156 0.4873 0.7342; 0.5174 0.7536 0.7148; 0.3469 0.6595 0.9701; 0.5036 0.9035 0.9645; 0.6711 0.9983 0.2341; 0.8351 0.2352 0.2275; 0.6726 0.1636 0.4685; 0.8352 0.4155 0.4820; 0.6740 0.9990 0.7067; 0.8341 0.2492 0.7113; 0.6847 0.1712 0.9697; 0.8359 0.4129 0.9562; 0.6595 0.4951 0.2160; 0.8500 0.7597 0.2279; 0.6716 0.6654 0.4808; 0.8370 0.9166 0.4724; 0.6856 0.5087 0.7219; 0.8358 0.7539 0.7111; 0.6735 0.6692 0.9569; 0.8524 0.9069 0.9677"}}, "run_times": ["one route's r²SCAN+rVV10 relaxations and elastic bands in our DFT code, with starts and steps from PET-MAD (96 atoms): 611 s on 4 vCPUs (AMD EPYC).", "a search for paths with PET-MAD, and its r²SCAN+rVV10 saddles in our DFT code (96 atoms): 2,292 s on 8 vCPUs (AMD EPYC).", "a search for paths with PET-MAD, and its r²SCAN+rVV10 saddles in our DFT code (96 atoms): 4,597 s on 16 vCPUs (AMD EPYC).", "r²SCAN+rVV10 single points in our DFT code, with a search for lower electronic states and Bader charges (96 atoms): 281 s on 8 vCPUs (AMD EPYC).", "the phases, bands and saddle relaxed again in r²SCAN, in our DFT code, with steps from PET-MAD (96 atoms): 488 s on 4 vCPUs (AMD EPYC).", "r²SCAN single points in our DFT code, with a search for lower electronic states (96 atoms): 67 s on 8 vCPUs (AMD EPYC).", "the phases, bands and saddle relaxed again in PBEsol, in our DFT code, with steps from PET-MAD (96 atoms): 392 s on 4 vCPUs (AMD EPYC).", "PBEsol single points in our DFT code, with a search for lower electronic states (96 atoms): 47 s on 8 vCPUs (AMD EPYC).", "the phases, bands and saddle relaxed again in LDA, in our DFT code, with steps from PET-MAD (96 atoms): 330 s on 4 vCPUs (AMD EPYC).", "LDA single points in our DFT code, with a search for lower electronic states (96 atoms): 52 s on 8 vCPUs (AMD EPYC).", "HSE06 single points in our DFT code, with a search for lower electronic states (96 atoms): 37 s on one H200.", "r²SCAN+rVV10 single points in our DFT code, with a search for lower electronic states and Berry phases (96 atoms): 107 s on 8 vCPUs (AMD EPYC).", "r²SCAN single points in our DFT code, with a search for lower electronic states and Berry phases (96 atoms): 97 s on 8 vCPUs (AMD EPYC).", "PBEsol single points in our DFT code, with a search for lower electronic states and Berry phases (96 atoms): 76 s on 8 vCPUs (AMD EPYC).", "LDA single points in our DFT code, with a search for lower electronic states and Berry phases (96 atoms): 57 s on 8 vCPUs (AMD EPYC)."]}